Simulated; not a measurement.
{"formula": "TlPbDyBr6", "space_group": "P-31c", "property": "orbital make-up of the electronic states", "method": {"name": "r²SCAN+rVV10, with Löwdin's projections of the states", "program": "our DFT code", "known_error": "In our tests on 61 crystals, our DFT code and VASP agreed within 0.05 eV on a centre and 1 point on a share nine times in ten, but another choice of orbitals often changes a share by 10 to 60% of itself, and typically moves a centre by 0.1 eV, or by 0.3 for an early metal's d and 0.7 for a metal's p."}, "notes": ["Our DFT code projects the states on free atoms' orbitals, made orthogonal by Löwdin's method, and our own script averages over energy, so counts and shares are approximate.", "A shell's centre is the mean energy of the middle 80% of its filled states, over all its element's atoms, and its marks are the means around their 10% and 90% points. Its count includes its share of the bonds, so a formally empty shell has one too.", "Energies are from the valence-band top, and states are counted down to −17 eV. A shell may have gaps between its marks, so its centre is a mean and needn't be a level. Weight in a distant band can pull a mark far out, and the centre too.", "The shares of the highest filled and the lowest empty state are means over any states that are degenerate with them. Those within 0.3 eV can differ, since a flatter band nearby can outweigh that state.", "The rest of the states lies in shells that aren't named, such as most elements' outer s, or in no orbital, as between the atoms. Most metals' empty p shells aren't projected on, so their neighbours' counts and shares take in part of that weight.", "The d shell of Dy is wide enough to take in part of the neighbours' states, so its weight in the filled states can be too high.", "These states are calculated without spin–orbit coupling, which would split Br 4p, Pb 6p and Tl 6p.", "The remaining notes are on the crystal's structure and ground state.", "Dy is calculated as trivalent, with its 4f electrons held in the core, so their moment and levels are left out. Its PAW file is pslibrary's, regenerated with an added f projector that was set by agreement with VASP.", "The gap in r²SCAN+rVV10 is usually too narrow, but the 4f levels that are left out, above all Pr's and Tb's, can really lie inside a wide gap, and make the real one narrower still.", "With spin–orbit coupling a gap in r²SCAN+rVV10 is usually too narrow, so it needn't be nearer the real one than the gap without.", "The ground state's values with spin–orbit coupling are our DFT code's without it, plus the changes that VASP finds in r²SCAN, since our DFT code can't add it with our PAW files that hold 4f electrons in the core."], "caution": "The crystal's structure or ground state is in some doubt; see the notes after the results.", "structure": {"cell": {"a": 7.552, "c": 13.43}, "sites": [["Tl", "2b", 0, 0, 0], ["Pb", "2c", "1/3", "2/3", 0.25], ["Dy", "2d", "2/3", "1/3", 0.25], ["Br", "12i", 0.0225, 0.3784, 0.6284]], "relaxed_in": "r²SCAN+rVV10", "starting_structure": "a calculated one from the Alexandria database"}, "values": {"filled_shells": {"Tl 6s": {"electrons_per_atom": 2.0, "centre_eV": -3.42, "lower_mark_eV": -4.6, "upper_mark_eV": -0.5}, "Tl 6p": {"electrons_per_atom": 0.8, "centre_eV": null, "lower_mark_eV": null, "upper_mark_eV": -1.4}, "Pb 6s": {"electrons_per_atom": 2.0, "centre_eV": -6.47, "lower_mark_eV": -7.7, "upper_mark_eV": -0.6}, "Pb 6p": {"electrons_per_atom": 1.3, "centre_eV": null, "lower_mark_eV": null, "upper_mark_eV": -1.8}, "Dy 5d": {"electrons_per_atom": 1.7, "centre_eV": null, "lower_mark_eV": null, "upper_mark_eV": -1.3}, "Br 4p": {"electrons_per_atom": 5.4, "centre_eV": -1.85, "lower_mark_eV": -3.1, "upper_mark_eV": -0.8}}, "shares_within_0.3_eV_of_the_valence_band_top_percent": {"Br 4p": 70, "Tl 6s": 16, "Pb 6s": 9, "Dy 5d": 3, "Pb 6p": 1, "the rest": 1}, "shares_within_0.3_eV_of_the_conduction_band_bottom_percent": {"Pb 6p": 33, "Dy 5d": 26, "Tl 6p": 23, "Br 4p": 7, "the rest": 10}, "shares_of_the_highest_filled_state_percent": {"Br 4p": 70, "Tl 6s": 16, "Pb 6s": 11, "Dy 5d": 3, "the rest": 1}, "shares_of_the_lowest_empty_state_percent": {"Pb 6p": 51, "Tl 6p": 29, "Br 4p": 9, "the rest": 11}}, "ground_state": {"method": "r²SCAN+rVV10", "program": "our DFT code", "energy_above_hull_meV_per_atom": 30, "magnetic_order_without_4f_moments": "none"}, "notes_on_the_results": {"notes": ["Part of Tl 6p lies far down, among the s bands, which pull its lower mark down to −14.1 eV, and can pull its centre too, which comes out at −4.44 eV, so neither is given as a value.", "Part of Pb 6p lies far down, among the s bands, which pull its lower mark down to −14.1 eV, and can pull its centre too, which comes out at −3.85 eV, so neither is given as a value.", "Part of Dy 5d lies far down, among the s bands, which pull its lower mark down to −13.6 eV, and can pull its centre too, which comes out at −3.42 eV, so neither is given as a value.", "The remaining notes are on the crystal's structure and ground state.", "The ground state's band edges weren't searched for again with spin–orbit coupling, so its gap with that may be too wide."]}, "run_times": {"this_property": ["Our DFT code, r²SCAN+rVV10 single point with density of states (18 atoms, 48 k-points, 405-point k-mesh for the density of states): 42 s on 16 vCPUs (Intel Xeon)."]}}